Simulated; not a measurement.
{"material": "amorphous SiO₂/largely crystalline HfO₂ with an oxide layer of Ba, at 10.9×10¹⁴ cations/cm²", "family": "thinner and thicker dipole layers between amorphous silica and largely crystalline hafnia", "design": {"dopant": "Ba", "codopant": null, "share": 50, "cations": 12}, "added_cations_1e14_per_cm2": {"Ba": 10.88}, "method": "Learned potentials made this structure. NEP89 quenched the two films, and PET-MAD relaxed them, and then, with every mass set to 25 u, melted the middle of the stack at 5000 K, held it at 3200 K for 4.5 ps, cooled it to 1400 K in 9 ps and then to 100 K, and relaxed it. r²SCAN at 500 eV (PAW, Γ point, dipole correction) then relaxed it for up to 12 steps, towards 0.12 eV/Å. Atoms tagged 0 stayed where the potentials put them, and those tagged 2 moved as one body. The undoped stacks' and crystalline oxides' values were calculated beforehand in the DFT code, with the same PAW files. A threshold shift is the vacuum step of a blank, which is the same stack with a layer of HfO₂, less this stack's. The blank's layer has as many cations as this one. What HSE06 adds to the blank is taken from a blank with eight. No cell was tested for whether bonds still join the silica to the hafnia.", "check_against_measurements": "At this dose the method failed its check. With La, Al and Y, mean shifts from the blank were 0.37 V off, where predicting no shift gives 0.29, though the three came out in the measured order. From the stack with no layer, which wasn't the check's zero, they were 0.20 V off. The measured values were interpolated or scaled from other doses, and the other elements and quantities are unchecked at this one. No measured shift was compared for Ba.", "limits": "There is no silicon channel, gate metal or fixed charge, and the layer was put at the interface by hand. The potentials have no explicit long-range electrostatics. PET-MAD's energies favour large dipoles more than r²SCAN's do, so it probably exaggerates differences between layers. The slab's free faces can set its gap. The melt's height is fixed by an assumed volume for each oxide, which the added thickness mostly repeats.", "note": "This is one small glass. Its step scatters from glass to glass by 0.6 to 1.2 V, depending on the layer, so only the mean of many is a prediction. A state's shares are as the DFT code divides it among the atoms, and another division would give other shares.", "zero_of_the_shifts": "The blank only adds HfO₂ to HfO₂, which should shift nothing, yet its vacuum step lies 0.41 ± 0.05 V from that of the stack with no layer, for an unknown cause. So the zero of these shifts is unsure by about that much, and those from the blank were mostly more negative than the measured ones.", "threshold_shift_of_all_cells_V": {"mean": -1.905, "standard_error": 0.092, "cells": 128, "mean_from_the_stack_with_no_layer": -1.495}, "r2SCAN": {"vacuum_step_hafnia_less_silica_eV": 0.429, "slab_gap_eV": 0.347, "highest_filled_state_shares": {"O": 0.6, "Si": 0.02, "Hf": 0.0, "Ba": 0.37}, "lowest_empty_state_shares": {"O": 0.69, "Si": 0.25, "Hf": 0.0, "Ba": 0.05}, "threshold_shift_V": -1.993, "largest_force_left_eV_per_angstrom": 1.83, "dopants": {"Ba": {"effective_coordination_number": 5.28, "oxygen_bond_angstrom": 2.69, "share_of_its_oxygens_on_Si": 0.65, "share_of_its_oxygens_on_Hf": 0.41}}, "Si_O_Si_bridges": 39, "oxygens_on_one_Si": 18, "O_O_bonds": 0}, "structure_from_the_learned_potentials": {"cell_angstrom": [10.5, 10.5, 31.0], "elements": "O O O O O O Si O O O O O Si Si O O Si O O Si O O Si Si O O O Si O Si Si O O O O O Si O O O Si O O Si Si Si O Si Si Si Si Si O O Si Si O O O O O Si O O Si O O O O O O O Hf O Hf Hf O Hf Hf Hf O Hf O O O O O O O Hf Hf O Hf Hf O O O O Hf O O O Hf O O O O Hf O O O O O Hf O O O Hf Hf Hf O Hf O O O Hf Hf O O O O O O O O O O Hf Hf O O O Hf O Ba Ba O Ba O O Ba Ba O Ba O O Ba Ba O O O Ba O O Ba Ba O Ba", "tags": "110111010000111101000011111101010110011010100010111110011111100110000001211121212222122121212111212211212112111221112111122221221122122221211122111111111111111111111111", "positions_angstrom": [[7.714, 4.347, 10.874], [2.162, 2.121, 14.603], [5.738, 10.232, 6.129], [4.161, 7.06, 13.612], [0.599, 8.919, 14.028], [3.273, 3.15, 11.484], [6.43, 6.566, 7.358], [0.528, 9.002, 11.322], [1.25, 0.537, 7.242], [0.655, 1.933, 5.122], [3.642, 8.702, 6.568], [6.142, 5.999, 8.879], [7.797, 9.114, 16.826], [5.219, 6.906, 9.893], [10.052, 1.373, 8.936], [6.186, 8.034, 10.553], [0.728, 7.141, 7.758], [2.244, 1.859, 9.278], [9.621, 7.134, 5.212], [8.644, 1.46, 8.097], [10.139, 5.967, 7.516], [3.02, 0.403, 5.449], [3.38, 6.683, 12.271], [1.618, 6.125, 19.147], [8.616, 6.887, 10.946], [8.336, 1.711, 11.279], [10.039, 0.452, 12.673], [0.742, 9.818, 12.701], [0.461, 9.756, 5.017], [7.514, 7.938, 11.546], [0.999, 1.764, 8.279], [4.523, 6.054, 11.102], [2.16, 6.698, 7.106], [1.105, 7.372, 9.336], [2.19, 5.638, 12.347], [4.944, 6.432, 6.643], [1.363, 0.512, 5.626], [7.63, 2.449, 8.955], [3.01, 5.854, 19.974], [7.773, 0.113, 7.871], [3.24, 0.512, 9.372], [8.379, 9.39, 5.7], [5.89, 2.639, 11.192], [7.14, 9.61, 6.757], [4.124, 10.233, 6.507], [3.674, 7.267, 7.278], [7.958, 7.564, 17.274], [10.28, 2.947, 6.107], [1.725, 8.488, 10.373], [8.404, 0.518, 12.375], [3.026, 0.934, 13.944], [7.387, 2.791, 10.532], [10.351, 4.741, 10.617], [0.056, 8.493, 7.163], [9.87, 8.713, 5.71], [4.405, 2.06, 11.583], [3.531, 10.357, 15.016], [4.409, 1.437, 13.125], [5.092, 8.658, 22.149], [7.099, 7.379, 13.001], [9.095, 5.118, 12.937], [9.252, 5.818, 6.16], [8.962, 2.128, 6.645], [4.215, 0.751, 10.609], [9.025, 5.288, 11.316], [9.746, 4.379, 5.516], [3.961, 7.389, 8.873], [6.796, 8.162, 7.421], [7.65, 5.815, 6.565], [4.055, 0.388, 8.0], [0.745, 3.134, 7.422], [2.29, 9.731, 9.521], [5.185, 6.708, 24.453], [8.713, 6.364, 22.337], [5.088, 1.91, 20.624], [10.421, 5.218, 22.01], [5.184, 2.824, 25.926], [6.81, 9.573, 21.877], [3.434, 4.12, 25.556], [10.214, 1.019, 18.504], [1.685, 2.824, 25.929], [6.936, 9.371, 25.554], [10.435, 0.341, 24.168], [6.934, 2.87, 23.972], [8.328, 2.105, 18.775], [5.187, 8.076, 25.924], [5.184, 0.016, 25.978], [3.8, 10.466, 20.351], [3.433, 2.869, 23.972], [2.026, 9.611, 19.313], [3.435, 9.37, 25.554], [1.875, 1.294, 19.114], [6.932, 4.12, 25.556], [1.67, 2.232, 20.9], [4.978, 0.911, 22.392], [8.838, 3.949, 21.688], [3.435, 0.342, 24.164], [7.118, 4.616, 16.241], [8.683, 6.706, 24.454], [10.438, 8.12, 23.968], [1.647, 0.916, 22.356], [5.622, 4.327, 16.153], [10.435, 9.368, 25.555], [3.533, 3.193, 20.757], [3.436, 5.593, 24.167], [10.338, 2.469, 20.121], [5.153, 5.648, 22.175], [1.684, 6.706, 24.452], [6.825, 0.672, 20.614], [10.474, 10.187, 20.139], [8.761, 10.181, 17.62], [8.685, 8.075, 25.925], [8.684, 0.017, 25.983], [7.102, 5.168, 21.679], [7.37, 5.74, 19.855], [6.507, 8.733, 19.945], [10.436, 2.868, 23.974], [8.318, 2.194, 20.806], [10.419, 9.899, 22.155], [3.231, 5.104, 21.821], [0.999, 10.054, 17.55], [5.186, 1.457, 24.454], [3.436, 8.119, 23.97], [1.684, 5.266, 25.979], [5.184, 5.266, 25.981], [5.326, 9.904, 18.86], [1.685, 1.456, 24.456], [8.686, 2.825, 25.929], [9.004, 1.028, 22.293], [6.497, 3.284, 20.936], [8.681, 5.266, 25.982], [6.933, 5.592, 24.166], [1.47, 3.912, 21.955], [6.938, 8.121, 23.969], [1.684, 8.074, 25.923], [6.937, 0.344, 24.166], [1.686, 0.015, 25.982], [3.519, 9.76, 22.287], [10.434, 4.12, 25.558], [5.13, 1.46, 18.615], [1.694, 6.355, 22.396], [8.705, 8.958, 21.881], [8.687, 1.457, 24.457], [10.432, 5.592, 24.168], [5.773, 9.478, 13.944], [5.756, 6.267, 18.097], [7.957, 9.527, 11.775], [2.222, 4.754, 9.766], [7.662, 0.942, 13.717], [1.806, 9.041, 21.438], [9.086, 7.88, 19.581], [9.225, 7.097, 14.496], [2.094, 0.23, 12.748], [6.104, 4.99, 13.509], [8.113, 9.22, 15.253], [0.024, 2.364, 17.066], [6.776, 2.005, 16.696], [0.882, 3.519, 12.756], [0.261, 5.714, 20.063], [6.24, 9.653, 17.047], [3.726, 8.922, 18.251], [2.593, 2.812, 17.116], [1.36, 7.699, 18.836], [2.887, 7.984, 11.371], [10.02, 0.557, 15.305], [9.387, 4.422, 18.158], [1.553, 5.23, 17.801], [2.379, 8.357, 16.047]]}, "structure_after_r2SCAN": {"cell_angstrom": [10.5, 10.5, 31.0], "elements": "O O O O O O Si O O O O O Si Si O O Si O O Si O O Si Si O O O Si O Si Si O O O O O Si O O O Si O O Si Si Si O Si Si Si Si Si O O Si Si O O O O O Si O O Si O O O O O O O Hf O Hf Hf O Hf Hf Hf O Hf O O O O O O O Hf Hf O Hf Hf O O O O Hf O O O Hf O O O O Hf O O O O O Hf O O O Hf Hf Hf O Hf O O O Hf Hf O O O O O O O O O O Hf Hf O O O Hf O Ba Ba O Ba O O Ba Ba O Ba O O Ba Ba O O O Ba O O Ba Ba O Ba", "tags": "110111010000111101000011111101010110011010100010111110011111100110000001211121212222122121212111212211212112111221112111122221221122122221211122111111111111111111111111", "positions_angstrom": [[7.722, 4.263, 10.86], [2.088, 1.963, 14.611], [5.738, 10.232, 6.129], [4.26, 7.02, 13.557], [0.526, 8.942, 14.159], [3.298, 3.114, 11.546], [6.43, 6.566, 7.358], [0.599, 8.822, 11.448], [1.25, 0.537, 7.242], [0.655, 1.933, 5.122], [3.642, 8.702, 6.568], [6.142, 5.999, 8.879], [7.639, 8.831, 16.946], [5.212, 6.896, 9.887], [10.054, 1.359, 8.918], [6.178, 8.035, 10.498], [0.728, 7.141, 7.758], [2.256, 1.854, 9.254], [9.621, 7.134, 5.212], [8.644, 1.46, 8.097], [10.139, 5.967, 7.516], [3.02, 0.403, 5.449], [3.451, 6.66, 12.242], [1.458, 5.669, 19.404], [8.588, 6.78, 10.687], [8.379, 1.624, 11.184], [10.095, 0.388, 12.607], [0.764, 9.736, 12.784], [0.461, 9.756, 5.017], [7.59, 7.875, 11.386], [0.999, 1.764, 8.279], [4.557, 5.988, 11.066], [2.16, 6.698, 7.106], [1.12, 7.376, 9.328], [2.198, 5.691, 12.308], [4.944, 6.432, 6.643], [1.363, 0.512, 5.626], [7.608, 2.438, 8.922], [2.836, 5.45, 20.268], [7.773, 0.113, 7.871], [3.232, 0.498, 9.385], [8.379, 9.39, 5.7], [5.914, 2.557, 11.222], [7.14, 9.61, 6.757], [4.124, 10.233, 6.507], [3.674, 7.267, 7.278], [7.702, 7.268, 17.342], [10.28, 2.947, 6.107], [1.766, 8.449, 10.404], [8.48, 0.361, 12.199], [3.027, 0.827, 13.99], [7.39, 2.716, 10.524], [10.368, 4.641, 10.53], [0.056, 8.493, 7.163], [9.87, 8.713, 5.71], [4.414, 2.005, 11.637], [3.588, 10.3, 15.092], [4.404, 1.348, 13.151], [4.967, 8.214, 22.405], [7.212, 7.353, 12.855], [9.112, 5.185, 12.806], [9.252, 5.818, 6.16], [8.962, 2.128, 6.645], [4.219, 0.735, 10.602], [9.049, 5.245, 11.191], [9.746, 4.379, 5.516], [3.961, 7.389, 8.873], [6.796, 8.162, 7.421], [7.65, 5.815, 6.565], [4.055, 0.388, 8.0], [0.745, 3.134, 7.422], [2.249, 9.742, 9.553], [4.983, 6.17, 24.672], [8.494, 5.866, 22.578], [4.884, 1.472, 20.852], [10.214, 4.781, 22.194], [4.982, 2.286, 26.146], [6.682, 9.118, 22.04], [3.232, 3.582, 25.776], [10.111, 0.536, 18.673], [1.483, 2.286, 26.148], [6.734, 8.833, 25.773], [10.233, -0.197, 24.387], [6.733, 2.332, 24.191], [8.18, 1.67, 18.954], [4.985, 7.538, 26.144], [4.982, -0.522, 26.198], [3.686, 9.934, 20.58], [3.231, 2.331, 24.191], [1.922, 9.125, 19.497], [3.233, 8.832, 25.773], [1.758, 0.797, 19.419], [6.73, 3.582, 25.776], [1.48, 1.779, 21.142], [4.782, 0.463, 22.622], [8.656, 3.487, 21.842], [3.233, -0.196, 24.384], [6.122, 4.27, 16.113], [8.481, 6.168, 24.674], [10.236, 7.582, 24.187], [1.451, 0.44, 22.574], [4.751, 3.716, 17.184], [10.233, 8.83, 25.775], [3.352, 2.76, 21.048], [3.234, 5.055, 24.386], [10.166, 1.931, 20.362], [4.963, 5.183, 22.434], [1.482, 6.168, 24.671], [6.607, 0.213, 20.771], [10.304, 9.645, 20.308], [8.735, 9.753, 17.735], [8.483, 7.537, 26.144], [8.482, -0.521, 26.203], [6.909, 4.705, 21.827], [7.145, 5.309, 20.04], [6.36, 8.296, 20.157], [10.234, 2.33, 24.194], [8.139, 1.733, 20.96], [10.237, 9.404, 22.29], [3.038, 4.633, 22.064], [0.973, 9.622, 17.757], [4.984, 0.919, 24.673], [3.234, 7.581, 24.189], [1.482, 4.728, 26.199], [4.982, 4.728, 26.2], [5.22, 9.517, 19.062], [1.483, 0.918, 24.675], [8.484, 2.287, 26.148], [8.739, 0.496, 22.488], [6.312, 2.817, 21.137], [8.479, 4.728, 26.202], [6.731, 5.054, 24.386], [1.244, 3.462, 22.192], [6.736, 7.583, 24.188], [1.482, 7.536, 26.142], [6.735, -0.194, 24.385], [1.484, -0.523, 26.201], [3.365, 9.269, 22.484], [10.232, 3.582, 25.777], [4.881, 1.043, 18.872], [1.49, 5.884, 22.636], [8.547, 8.423, 22.031], [8.485, 0.919, 24.676], [10.23, 5.054, 24.388], [5.764, 9.326, 13.903], [5.434, 5.88, 18.246], [8.146, 9.423, 11.456], [2.256, 4.685, 9.854], [7.633, 0.622, 13.508], [1.642, 8.56, 21.683], [8.876, 7.421, 19.637], [9.233, 6.976, 14.593], [2.18, 0.031, 12.787], [6.309, 4.894, 13.392], [7.914, 9.031, 15.367], [-0.032, 1.877, 17.296], [6.436, 1.85, 16.966], [0.876, 3.633, 13.016], [0.063, 5.336, 20.291], [6.146, 9.464, 17.268], [3.634, 8.516, 18.404], [2.563, 2.402, 17.294], [1.251, 7.226, 19.01], [3.022, 7.964, 11.296], [9.672, 0.52, 15.306], [9.364, 3.969, 18.184], [1.403, 4.641, 18.17], [2.37, 8.289, 16.101]]}, "run_times": ["melt and quench of 2 cells with the learned potential PET-MAD, 64 runs (168 atoms): 2,013 to 5,289 s each on 4 vCPUs (AMD EPYC, Intel Xeon).", "r²SCAN relaxation, 127 runs (168 atoms): 137 to 1,746 s each on 16 vCPUs (AMD EPYC, Intel Xeon).", "HSE06 single point, 4 runs (168 atoms): 495 to 1,125 s each on 16 vCPUs (AMD EPYC, Intel Xeon).", "r²SCAN relaxation (168 atoms): 643 s on 16 vCPUs (AMD EPYC)."]}